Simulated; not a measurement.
{"formula": "Au2Al", "space_group": "Cmc2_1", "property": "Bader charges", "method": {"name": "r²SCAN, with Bader's analysis of the density", "program": "our DFT code", "known_error": "In our tests on over 100 crystals, our DFT code's and VASP's mean charges of an element differed by 0.01 e in the median, and by about 0.3 e at most, in perchlorates, where our DFT code's match a calculation with all the electrons."}, "notes": ["Sites are numbered by element in the order of the structure's list, and are given only where an element's atoms differ by 0.05 e or more.", "A Bader charge is not an oxidation state: in a salt it's usually smaller, and in an alloy it also counts how the atoms share the space.", "Our own script averages the atoms' charges, and gives any maximum of the density on a bond between two like atoms of a non-metal or metalloid to those atoms.", "Electrons between the atoms, as in an electride, count as an atom's unless the density has a maximum there.", "The values leave out spin–orbit coupling."], "structure": {"cell": {"a": 3.305, "b": 17.685, "c": 6.892}, "sites": [["Au", "4a", 0, 0.0352, 0], ["Au", "4a", 0, 0.1781, 0.3991], ["Au", "4a", 0, 0.3287, 0.5469], ["Au", "4a", 0, 0.4108, 0.1734], ["Al", "4a", 0, 0.2088, 0.7705], ["Al", "4a", 0, 0.4412, 0.8028]], "relaxed_in": "r²SCAN", "starting_structure": "a calculated one from the Alexandria database"}, "values": {"mean_charges_e": {"Au": -0.97, "Al": 1.94}, "charges_of_unlike_sites_e": {"Au1": -0.87, "Au2": -1.02, "Au3": -1.17, "Au4": -0.81, "Al1": 2.0, "Al2": 1.87}, "mean_basin_volumes_Å3": {"Au": 21.9, "Al": 6.5}}, "ground_state": {"method": "r²SCAN", "program": "our DFT code", "energy_above_hull_meV_per_atom": 4, "magnetic_order": "none"}, "run_times": {"this_property": ["Our DFT code, r²SCAN single point with Bader charges (12 atoms, 525 k-points): 30 s on 16 vCPUs (Intel Xeon)."]}}